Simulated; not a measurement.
{"formula": "Ce3EuO4Cl4", "space_group": "Pmm2", "property": "a calculation that gave no result", "of": {"calculation": "the spins' linear response", "settings": {"transition": "Curie", "functional": "r2SCAN+U"}}, "method": {"name": "the spins' linear response, for the crystal as relaxed in r²SCAN+U (U = 1 eV on Ce)", "program": "dft"}, "notes": ["The remaining notes are on the crystal's structure and ground state.", "r²SCAN puts Eu's filled 4f levels too high, which narrows the gap of a compound of divalent Eu or closes it, and its volume can be 5% too small. It also binds trivalent Eu too weakly, by about 0.6 eV for each Eu atom beyond its usual error, in our test against measurement.", "r²SCAN+U can choose the wrong magnetic order, or give one to a crystal that really has none."], "caution": "The crystal's structure or ground state is in some doubt; see the notes after the results.", "structure": {"cell": {"a": 4.049, "b": 8.072, "c": 6.876}, "sites": [["Ce", "1a", 0, 0, 0], ["Ce", "2h", 0.5, 0.2534, 0.3446], ["Eu", "1b", 0, 0.5, 0.9956], ["O", "1c", 0.5, 0, 0.172], ["O", "1d", 0.5, 0.5, 0.1806], ["O", "2g", 0, 0.2453, 0.1776], ["Cl", "1a", 0, 0, 0.5435], ["Cl", "1b", 0, 0.5, 0.5445], ["Cl", "2h", 0.5, 0.2499, 0.8076]], "relaxed_in": "r²SCAN+U (U = 1 eV on Ce)", "starting_structure": "a calculated one, made by putting other elements into a structure from the Materials Project or the Crystallography Open Database and relaxing it with the learned potential PET-OMat"}, "ground_state": {"method": "r²SCAN+U", "program": "dft", "energy_above_hull_meV_per_atom": 0, "magnetic_order": "ferromagnetic"}, "notes_on_the_results": {"notes": ["The calculation in r²SCAN+U (U = 1 eV on Ce and 5.4 eV on Eu) gave no ordering temperature. The order doesn't hold on the finer mesh, since some of its spins turn over, so there are no values.", "The remaining notes are on the crystal's structure and ground state.", "Its Eu has a moment of about 6 μB, which marks it as trivalent, or nearly so. The real trivalent ion has no moment in its ground state, since its orbital moment, which is left out here, cancels its spin. r²SCAN+U also puts its one empty majority-spin 4f level at or just above the Fermi level, which closes any real gap or makes it far too narrow.", "The ground state's Fermi level lies less than 0.1 eV below a gap of about 1.2 eV, with 1 hole between them for every 12 atoms.", "The crystal comes out as a metal with its U, which suits insulators: a U favours moments, and an order of charges or orbitals that would open a gap can be missed."]}, "run_times": {"this_calculation": ["r²SCAN+U single point (12 atoms, 72 k-points, spin-polarised, light settings): 13 min on 4 vCPUs (Intel Xeon).", "r²SCAN+U single point (12 atoms, 72 k-points, spin-polarised, light settings): 5.2 min on 16 vCPUs (Intel Xeon).", "r²SCAN+U single point with exchange couplings (12 atoms, 504 k-points, spin-polarised): 50 min on 16 vCPUs (Intel Xeon).", "Together these used 16 vCPU-hours."]}}